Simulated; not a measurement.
{"formula": "Sr3CaMnO6", "space_group": "R-3c", "property": "surface energy and band edges", "of": {"face": "(1 0 -1 1)", "terminations": ["O, with SrCa at 0.17 Å beneath it as cut", "Sr, with O at 0.23 Å beneath it as cut"]}, "method": {"name": "r²SCAN+U (U = 1.7 eV on Mn) on a slab, with HSE06 for the band edges that are marked so", "program": "dft", "known_error": "Magnets with a gap are untested, and on ten faces of other crystals ionisation energies were on average 0.8 eV too low in r²SCAN and 0.4 eV off in HSE06, and up to 1.7 and 1.1 too low. No slab in those tests had a U."}, "notes": ["The slab was started in the crystal's magnetic order, and no other was tried at the face.", "The band edges are the crystal's own, and leave out the face's states in the gap, which either side may hold.", "The moments are sizes, for each element's outermost atoms, however deep those lie. Each is within a sphere whose radius is about 0.4 of its atom's shortest bond, so a change in that bond at the face changes the value by that alone.", "The cut breaks 22.1 Sr–O (2.58 to 2.72 Å), 4.4 Ca–O (2.31 Å) and 2.2 Mn–O (1.95 Å) bonds per nm², for the two new faces together.", "The slab's two sides differ, so its energy and stress are their means, and any pair of numbers is in the order of the terminations.", "With a U, the d or f electrons at a face may have several states, and no other was sought.", "The slab is bare and stoichiometric. A learned potential (PET-OMat) chose its cut and starting positions, from which r²SCAN+U relaxed it, with its middle held. A reconstruction may have been missed.", "The remaining notes are on the crystal's structure and ground state.", "In our tests on oxides, the gap in r²SCAN with a U missed measured ones by 0.5 eV on average, and was about as often too wide as too narrow.", "r²SCAN+U can choose the wrong magnetic order, or give one to a crystal that really has none."], "caution": "Some of these results are doubtful; see the notes after them.", "structure": {"cell": {"a": 9.634, "c": 11.371}, "sites": [["Sr", "18e", 0.3643, 0, 0.25], ["Ca", "6a", 0, 0, 0.25], ["Mn", "6b", 0, 0, 0], ["O", "36f", 0.0217, 0.1733, 0.3988]], "relaxed_in": "r²SCAN+U (U = 1.7 eV on Mn)", "starting_structure": "a guess, made by putting other elements into another crystal's structure, and relaxing or resizing it with learned potentials", "slab": {"atoms": 66, "thickness_A": 20.2, "surface_cell": {"a": 6.73, "b": 6.73, "gamma": 91.4}}}, "values": {"mean_surface_energy_J_per_m2": 1.27, "ionisation_energy_eV": [3.98, 4.64], "electron_affinity_eV": [1.04, 1.7], "ionisation_energy_hse06_eV": [4.62, 5.34], "electron_affinity_hse06_eV": [0.53, 1.24], "filled_surface_states_above_valence_top_eV": 0.72, "empty_surface_states_below_conduction_bottom_eV": 0.45, "mean_tensile_surface_stress_averaged_over_directions_N_per_m": 0.6, "outer_atoms_move_out_from_slab_middle_A": [{"O": -0.06}, {"Sr": -0.22}], "moment_within_spheres_of_topmost_atoms_μB": [{"Mn": 2.68}, {"Mn": 2.46}], "their_moment_within_spheres_in_the_crystal_μB": [{"Mn": 2.67}, {"Mn": 2.67}]}, "ground_state": {"method": "r²SCAN+U", "program": "dft", "energy_above_hull_meV_per_atom": 0, "magnetic_order": "antiferromagnetic"}, "notes_on_the_results": {"notes": ["The lowest of the face's empty states lies only 1.50 eV under the lower of the two vacuum levels. If it's on that side, it may reach well outside the face."]}, "run_times": {"this_property": ["The learned potential PET-OMat, first guess at the structure, which DFT may not use (22 atoms): 6 s on 4 vCPUs (AMD EPYC).", "The learned potential PET-OMat, screening and relaxations of candidate slabs, 4 runs: from 63 s (at most 96 atoms, 1 face) to 3.4 min (at most 96 atoms, 10 faces) on 16 vCPUs (AMD EPYC), summing to 7.1 min.", "r²SCAN+U relaxation in a fixed cell, 6 runs (spin-polarised, cell with vacuum): from 78 s (66 atoms, 6 k-points, 5 steps) to 4.4 min (110 atoms, 6 k-points, 5 steps) on 16 vCPUs (Intel Xeon), summing to 14 min.", "r²SCAN+U single point, 15 runs (spin-polarised): from 12 s (22 atoms, 54 k-points) to 27 min (66 atoms, 81 k-points, cell with vacuum) on 16 vCPUs (Intel Xeon), summing to 57 min.", "r²SCAN+U single point, 2 runs (22 atoms, spin-polarised): 61 s (36 k-points) and 68 s (45 k-points) on 4 vCPUs (Intel Xeon).", "r²SCAN+U single point with band energies, 3 runs (9 k-points, spin-polarised, cell with vacuum): from 4.2 min (66 atoms, bands at 20 k-points) to 5.8 min (110 atoms, bands at 17 k-points) on 16 vCPUs (Intel Xeon), summing to 15 min.", "r²SCAN+U single point with band energies (22 atoms, 3×3×3 k-mesh, bands at 1 k-point, spin-polarised): 28 s on 4 vCPUs (Intel Xeon).", "HSE06 single point with band energies (22 atoms, 3×3×3 k-mesh, bands at 5 k-points, spin-polarised): 57 s on 16 vCPUs (AMD EPYC).", "HSE06 single point, 3 runs (4 k-points, spin-polarised, cell with vacuum): from 2.6 min to 4.0 min (both of those: 66 atoms) on 16 vCPUs (Intel Xeon), summing to 9.5 min.", "Together these used 28 vCPU-hours.", "These runs were for 5 cuts of its faces together."]}}